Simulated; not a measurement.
{"formula": "Bi2MnF8", "space_group": "C2/m", "property": "lattice thermal conductivity", "of": {"temperature_K": 300}, "method": {"name": "harmonic phonons by finite displacements in r²SCAN+U", "program": "Our DFT code for the forces and phonopy 4.13 for the interpolation, with our own scripts for the force constants and sums", "known_error": "In our tests of r²SCAN, 11 of 136 crystals with a measured structure had an imaginary mode, and in 7 crystals whose lowest mode was at 20i to 73i cm⁻¹, VASP's lay within 9 cm⁻¹ of it."}, "notes": ["Its magnetic state has less symmetry than its space group, as has any distortion that comes with it, which can split modes, and where it makes two kinds of one named point, the softer is listed.", "Wavevectors q are in the reciprocal axes of the conventional cell.", "The vibrations are calculated without spin–orbit coupling, which can shift them with such heavy atoms.", "The remaining notes are on the crystal's structure and ground state.", "In our tests on five chlorides and bromides, the gap in r²SCAN with a U was up to 1.5 eV too narrow. We have tested no fluoride, whose gap may be several eV too narrow.", "With spin–orbit coupling a gap in r²SCAN+U is usually too narrow, so it needn't be nearer the real one than the gap without.", "r²SCAN+U can choose the wrong magnetic order, or give one to a crystal that really has none."], "values": {"conductivity_W_per_m_K": null}, "structure": {"cell": {"a": 13.727, "b": 3.931, "c": 5.352, "beta": 110.99}, "sites": [["Bi", "4i", 0.3364, 0, 0.3347], ["Mn", "2a", 0, 0, 0], ["F", "4i", 0.0939, 0, 0.4262], ["F", "4i", 0.1579, 0, 0.9565], ["F", "4i", 0.2879, 0, 0.6938], ["F", "4i", 0.4844, 0, 0.2219]], "relaxed_in": "r²SCAN+U (U = 1.7 eV on Mn)", "starting_structure": "a calculated one from the Alexandria database"}, "ground_state": {"method": "r²SCAN+U", "program": "our DFT code", "energy_above_hull_meV_per_atom": 44, "magnetic_order": "antiferromagnetic"}, "notes_on_the_results": {"notes": ["No conductivity was calculated, since the Boltzmann equation needs every phonon to be real.", "There are imaginary modes at 6 of the 8 wavevectors that were calculated. The lowest calculated mode is 50i cm⁻¹ at q = (1/2, 1/2, 0). It has 58% of its kinetic energy on F and 42% on Bi. F moves furthest. So the crystal would distort at 0 K, unless zero-point motion prevents it. Heat can make such a structure stable, which harmonic phonons can't show."]}, "run_times": {"this_property": ["Our DFT code, r²SCAN+U single point, 163 runs (spin-polarised): from 7 s (22 atoms, 48 k-points) to 52 s (44 atoms, 24 k-points) on 16 vCPUs, summing to 65 min.", "Our DFT code, PBEsol+U single point, 2 runs (22 atoms, spin-polarised): 9 s (48 k-points) and 9 s (150 k-points) on 16 vCPUs.", "Our DFT code, PBEsol+U relaxation (22 atoms, 48 k-points, spin-polarised, 9 steps): 13 s on 16 vCPUs (AMD EPYC).", "Our DFT code, PBEsol+U single point with band energies, 3 runs (22 atoms, 150 k-points, spin-polarised): from 29 s (bands at 45 k-points) to 56 s (bands at 180 k-points) on 16 vCPUs (Intel Xeon), summing to 2.0 min.", "Our DFT code, PBEsol+U DFPT permittivity and Born charges with their ground state (22 atoms, 36 k-points, further k-points of its own for the field's response, spin-polarised): 38 s on 16 vCPUs (AMD EPYC).", "phonopy, phonon spectrum and thermal properties from given force constants (11 atoms): 9 s on 4 vCPUs (AMD EPYC).", "phonopy, phonon density of states from given force constants (11 atoms): 5 s on 4 vCPUs (AMD EPYC).", "Together these used 18 vCPU-hours."]}}